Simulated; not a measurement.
{"formula": "Mg4Rh2GaSi", "space_group": "P-6m2", "property": "relaxed structure and formation energy", "method": {"name": "r²SCAN", "program": "dft", "known_error": "On alloys and other crystals with few anions or none in our tests, it missed measured formation enthalpies by 0.05 eV per atom and volumes by 1.5% on average. Its competing phases and elements may have used any of our builds. Put on one zero, their energies agreed within 0.13 meV per atom in nine of ten, but about one magnetic run in fifty ended in another state."}, "notes": ["A learned potential took the relaxation's first steps, and DFT finished it. No distortion of lower symmetry was looked for, except any that an order of spins or orbitals brings, so the crystal may be unstable against one.", "The hull is built from a list of measured and predicted phases of these elements, in the same method. Most of those were relaxed by a learned potential and then loosely by DFT, which in a few left the potential's cell as it was.", "In our tests the cohesive energies of 22 transition metals missed by 0.4 eV per atom on average, and a compound carries its elements' errors in proportion.", "The states at the Fermi level are averaged over about 0.1 eV.", "A label such as Mg1 counts that element's sites, in the structure's order.", "Our list of phases has no other structure of this formula, so none was compared."], "structure": {"cell": {"a": 4.22, "c": 8.893}, "sites": [["Mg", "2g", 0, 0, 0.3352], ["Mg", "2h", "1/3", "2/3", 0.1667], ["Rh", "1a", 0, 0, 0], ["Rh", "1d", "1/3", "2/3", 0.5], ["Ga", "1e", "2/3", "1/3", 0], ["Si", "1f", "2/3", "1/3", 0.5]], "relaxed_in": "r²SCAN", "before_relaxation": {"source": "a calculated one from the Open Quantum Materials Database", "space_group": "P-6m2", "cell": {"a": 4.264, "c": 8.838}, "sites": [["Mg", "2g", 0, 0, 0.3347], ["Mg", "2h", "1/3", "2/3", 0.1686], ["Rh", "1a", 0, 0, 0], ["Rh", "1d", "1/3", "2/3", 0.5], ["Ga", "1e", "2/3", "1/3", 0], ["Si", "1f", "2/3", "1/3", 0.5]]}}, "values": {"formation_energy_eV_per_atom": -0.526, "energy_above_hull_meV_per_atom": 24, "cohesive_energy_eV_per_atom": 3.68, "band_gap_eV": 0.0, "states_at_fermi_level_per_eV_per_atom": 0.42, "unenhanced_sommerfeld_coefficient_mJ_per_K2_per_mol_of_atoms": 0.99, "density_g_per_cm3": 4.85, "volume_Å3_per_atom": 17.14, "magnetic_order": "none", "dimensions_of_bonding": 3, "is_polar": false, "nearest_neighbours_Å": {"Rh–Ga": 2.44, "Rh–Si": 2.44, "Mg–Rh": 2.84, "Mg–Si": 2.84}, "neighbours": {"Mg1": "3 Si at 2.84 Å, 4 Rh (3 at 2.84 and 1 at 2.98 Å) and 4 Mg (3 at 2.86 and 1 at 2.93 Å)", "Mg2": "4 Rh (3 at 2.85 and 1 at 2.96 Å), 3 Ga at 2.85 Å and 4 Mg (3 at 2.86 and 1 at 2.96 Å)", "Rh1": "3 Ga at 2.44 Å and 8 Mg (6 at 2.85 and 2 at 2.98 Å)", "Rh2": "3 Si at 2.44 Å and 8 Mg (6 at 2.84 and 2 at 2.96 Å)", "Ga": "3 Rh at 2.44 Å and 6 Mg at 2.85 Å", "Si": "3 Rh at 2.44 Å and 6 Mg at 2.84 Å"}, "lowest_mixture_of_other_formulas": [{"formula": "Mg3RhGa", "space_group": "Cmcm", "share_of_atoms": 0.625, "formation_energy_eV_per_atom": -0.434, "structure_is_by_analogy": true}, {"formula": "MgRhSi", "space_group": "Pnma", "share_of_atoms": 0.375, "formation_energy_eV_per_atom": -0.745, "structure_is_from": "OQMD"}], "energy_above_that_mixture_meV_per_atom": 24}, "notes_on_the_results": {"notes": ["The formation energy is relative to hcp Mg, fcc Rh, α-Ga and diamond Si.", "No lower state came from starting with parallel or opposed spins."]}, "run_times": {"relaxation_and_ground_state": ["The learned potential PET-MAD, first guess at the structure, which DFT may not use (8 atoms): 9 s on 4 vCPUs (AMD EPYC).", "r²SCAN single point, 7 runs (8 atoms): from 8 s (400 k-points, light settings) to 15 s (324 k-points, spin-polarised, light settings) on 4 vCPUs (AMD EPYC), summing to 82 s.", "r²SCAN single point, 3 runs (16 atoms, spin-polarised, light settings): from 9 s (162 k-points) to 16 s (200 k-points) on 16 vCPUs (AMD EPYC), summing to 39 s.", "r²SCAN relaxation (8 atoms, 405 k-points, 5 steps): 19 s on 4 vCPUs (AMD EPYC).", "r²SCAN single point with band energies (8 atoms, 500 k-points, bands at 158 k-points): 41 s on 4 vCPUs (Intel Xeon).", "Together these used 20 vCPU-minutes."]}}